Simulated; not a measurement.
{"formula": "Li8TiO6", "space_group": "P6_3cm", "property": "effective masses", "method": {"name": "r²SCAN without spin–orbit coupling or phonons, as the bare bands' conductivity masses, averaged over each edge's carriers at 300 K", "program": "The DFT code and BoltzTraP2 26.3.1"}, "notes": ["A carrier's mass is the harmonic mean over directions.", "The distance to the next band is the least at one k-point, among the states within 0.1 eV of the edge.", "The remaining notes are on the crystal's structure and ground state.", "In a wide-gap oxide of Ti, V, Nb, Ta, Mo or W, the gap in r²SCAN is typically 0 to 15% below the measured edge of absorption, by our tests."], "caution": "Some of these results are doubtful; see the notes after them.", "values": {"electron_mass_mₑ": 13, "electron_masses_by_direction_mₑ": {"in the ab plane": 16, "along c": 8.9}, "electron_density_of_states_mass_mₑ": 15, "effective_density_of_conduction_states_at_300_K_per_cm3": 1.5e+21, "conduction_bottom_at": "M", "distance_to_the_next_conduction_band_eV": 0.0, "hole_mass_mₑ": 8.1, "hole_masses_by_direction_mₑ": {"in the ab plane": 6.2, "along c": 20}, "hole_density_of_states_mass_mₑ": 11, "effective_density_of_valence_states_at_300_K_per_cm3": 9.2e+20, "valence_top_at": "Γ", "distance_to_the_next_valence_band_eV": 0.0}, "structure": {"cell": {"a": 5.523, "c": 10.72}, "sites": [["Li", "4b", "1/3", "2/3", 0], ["Li", "6c", 0.3148, 0, 0.1385], ["Li", "6c", 0.4005, 0, 0.7784], ["Ti", "2a", 0, 0, 0.4099], ["O", "2a", 0, 0, 0.238], ["O", "4b", "1/3", "2/3", 0.1908], ["O", "6c", 0.3142, 0, 0.9571]], "relaxed_in": "r²SCAN", "starting_structure": "a calculated one from the Materials Project"}, "ground_state": {"method": "r²SCAN", "program": "dft", "energy_above_hull_meV_per_atom": 9, "magnetic_order": "none"}, "notes_on_the_results": {"notes": ["Two bands meet at the valence top, to within 5 meV."], "on_the_method": {"known_error": "We have no test on bands as narrow as its electrons' and holes', whose masses depend strongly on the functional, and whose real carriers often hop as small polarons."}}, "run_times": {"this_property": ["r²SCAN single point with band energies, 5 runs (30 atoms, 48 k-points): from 10 s (bands at 54 k-points) to 82 s (bands at 320 k-points) on 16 vCPUs, summing to 2.4 min.", "BoltzTraP2, band interpolation and Boltzmann transport (30 atoms, 13 bands, 193 irreducible k-points): 6 s on 4 vCPUs (AMD EPYC).", "Together these used 39 vCPU-minutes."]}}